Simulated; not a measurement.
{"formula": "Ni4Pd4Cu5", "space_group": "I4/m", "property": "electric field gradients and quadrupole couplings", "method": {"name": "r²SCAN", "program": "our DFT code", "known_error": "In our tests on 74 crystals, none a known magnet or with a U, 83 quadrupole couplings lay typically 10% from the measured ones, but small ones can be far off, and in four salts with nearly degenerate d orbitals Fe's Mössbauer splittings were mostly 1.6 to 3 times too large."}, "notes": ["The gradients are for atoms at rest. Vzz is the tensor's principal value of largest size. A coupling is the size of eQVzz/h, for the isotope's tabulated quadrupole moment Q (Stone, IAEA, INDC(NDS)-0833, 2021). A site's number counts its element's sites in the structure's order.", "The gradient at Pd is what is left of large parts that cancel. In our repeats of gradients over 0.3 × 10²¹ V/m² that passed our other checks, our DFT code's and VASP's sizes differed by over a quarter at 3 of 36 sites of Pd and 12 of 55 of Pt.", "The gradient at Ni is less sure than the known error says. In our repeats of gradients over 0.3 × 10²¹ V/m² that passed our other checks, our DFT code's and VASP's sizes differed by over a quarter at 17 of 48 sites of Ni and 12 of 44 of Ir, against 4% of all others.", "The gradients are those of the magnetic state, whose order, uneven filling of the orbitals or slight distortion can give a site a gradient or an asymmetry that the structure's symmetry forbids. Where it makes a site's atoms differ, the largest is given. An NQR line leaves out the hyperfine field of that order, which would split it.", "The remaining notes are on the crystal's structure and ground state.", "r²SCAN can give a metal moments that are too large, or that the real one lacks, and can choose the wrong order."], "caution": "Some of these results are doubtful; see the notes after them.", "structure": {"cell": {"a": 9.345, "c": 3.676}, "sites": [["Ni", "8h", 0.0761, 0.3949, 0], ["Pd", "8h", 0.1464, 0.7677, 0], ["Cu", "2a", 0, 0, 0], ["Cu", "8h", 0.3086, 0.5403, 0]], "relaxed_in": "r²SCAN", "starting_structure": "a calculated one from the Alexandria database"}, "values": {"sites": {"Ni": {"Vzz_1e21_V_per_m2": -3.29, "asymmetry": 0.49, "isotope": "61Ni", "quadrupole_coupling_size_MHz": 12.9, "highest_NQR_line_MHz": 6.71}, "Pd": {"Vzz_1e21_V_per_m2": 2.43, "asymmetry": 0.71, "isotope": "105Pd", "quadrupole_coupling_size_MHz": 38.8, "highest_NQR_line_MHz": 10.8}, "Cu1": {"Vzz_1e21_V_per_m2": 2.47, "asymmetry": 0.0, "Vzz_axis": "along c", "isotope": "63Cu", "quadrupole_coupling_size_MHz": 13.2, "highest_NQR_line_MHz": 6.58}, "Cu2": {"Vzz_1e21_V_per_m2": 1.67, "asymmetry": 0.12, "Vzz_axis": "at right angles to c", "isotope": "63Cu", "quadrupole_coupling_size_MHz": 8.89, "highest_NQR_line_MHz": 4.45}}}, "ground_state": {"method": "r²SCAN", "program": "our DFT code", "energy_above_hull_meV_per_atom": 65, "magnetic_order": "ferromagnetic"}, "notes_on_the_results": {"notes": ["By Löwdin's projections, Cu1's d orbitals hold 9.79 electrons, and dxy + dx²−y² − (dxz + dyz)/2 − dz² is −0.01, with z along the axis of Vzz; Cu2's d orbitals hold 9.78 electrons, and dxy + dx²−y² − (dxz + dyz)/2 − dz² is −0.01, with z along the axis of Vzz. These counts move charge from anions to cations, so they compare only between sites with like neighbours, and to about 0.03 electron. A positive imbalance makes Vzz more positive, but uneven p orbitals, which aren't counted, often outweigh it.", "At Ni and Pd, a coarser mesh of k-points may change the gradient by up to a quarter, or by 0.04 × 10²¹ V/m² where it is small."]}, "run_times": {"this_property": ["Our DFT code, r²SCAN single point with electric field gradients, 2 runs (13 atoms, spin-polarised): 87 s (1,296 k-points) and 2.0 min (648 k-points) on 16 vCPUs.", "Our DFT code, r²SCAN single point (13 atoms, 648 k-points, spin-polarised): 77 s on 16 vCPUs (Intel Xeon).", "Together these used 76 vCPU-minutes."]}}